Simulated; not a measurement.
{"formula": "Ba5Hf4S13", "space_group": "I4/mmm", "property": "surface energy and band edges", "of": {"face": "(1 0 1)", "terminations": ["Ba, with S at 0.27 Å, Ba at 0.53 Å, S at 0.81 Å, Ba at 1.04 Å and S at 1.38 Å beneath it as cut", "S, with Ba at 0.26 Å, S at 0.54 Å, Ba at 0.77 Å, S at 1.11 Å and HfS at 1.39 Å beneath it as cut"]}, "method": {"name": "r²SCAN+rVV10 on a slab", "program": "dft"}, "notes": ["The cut breaks 17.6 Ba–S (3.30 to 3.55 Å) and 3.5 Hf–S (2.48 to 2.49 Å) bonds per nm², for the two new faces together.", "The slab's two sides differ, so its energy and stress are their means, and any pair of numbers is in the order of the terminations.", "The slab is bare and stoichiometric. A learned potential (PET-OMat) chose its cut.", "The values leave out spin–orbit coupling."], "caution": "Some of these results are doubtful; see the notes after them.", "values": {"mean_surface_energy_J_per_m2": null, "ionisation_energy_eV": null, "electron_affinity_eV": null}, "structure": {"cell": {"a": 4.965, "c": 45.407}, "sites": [["Ba", "2a", 0, 0, 0], ["Ba", "4e", 0, 0, 0.1072], ["Ba", "4e", 0, 0, 0.211], ["Hf", "4e", 0, 0, 0.3339], ["Hf", "4e", 0, 0, 0.4449], ["S", "2b", 0, 0, 0.5], ["S", "4e", 0, 0, 0.2792], ["S", "4e", 0, 0, 0.3903], ["S", "8g", 0, 0.5, 0.0546], ["S", "8g", 0, 0.5, 0.1632]], "relaxed_in": "r²SCAN+rVV10", "starting_structure": "a calculated one from the Materials Project", "slab": {"atoms": 110, "thickness_A": 24.7, "surface_cell": {"a": 4.97, "b": 22.97, "gamma": 96.2}}}, "ground_state": {"method": "r²SCAN+rVV10", "program": "dft", "energy_above_hull_meV_per_atom": 14, "magnetic_order": "none"}, "notes_on_the_results": {"notes": ["As cut, the slab has an electric field inside, from a polar cut or from charge that passes between its sides, and it wasn't relaxed. Another termination of this face needn't have one. Such a field tilts a slab's levels, and makes its energy depend on its thickness. So its figures are unreliable, and none is given as a value.", "The remaining notes are on the crystal's structure and ground state.", "At its size, the gap in r²SCAN+rVV10 is typically 20 to 40% too narrow, by our tests, and can be under half the real one."], "on_the_method": {"known_error": "None applies, since it gives no value."}}, "run_times": {"this_property": ["The learned potential PET-OMat, first guess at the structure, which DFT may not use (22 atoms): 10 s on 4 vCPUs (Intel Xeon).", "The learned potential PET-OMat, screening and relaxations of candidate slabs, 5 runs: from 69 s (at most 128 atoms, 1 face) to 6.0 min (at most 200 atoms, 1 face) on 16 vCPUs, summing to 15 min.", "r²SCAN+rVV10 relaxation in a fixed cell (22 atoms, 25 k-points, cell with vacuum, 5 steps): 22 s on 4 vCPUs (AMD EPYC 9R45).", "r²SCAN+rVV10 single point (22 atoms, 36 k-points, cell with vacuum): 29 s on 4 vCPUs (Intel Xeon 6975P-C).", "r²SCAN+rVV10 single point (22 atoms, 72 k-points): 12 s on 16 vCPUs (AMD EPYC).", "r²SCAN+rVV10 relaxation in a fixed cell, 6 runs (cell with vacuum): from 24 s (44 atoms, 25 k-points, 2 steps) to 8.9 min (176 atoms, 8 k-points, 7 steps) on 16 vCPUs (AMD EPYC), summing to 22 min.", "r²SCAN+rVV10 single point, 15 runs: from 18 s (22 atoms, 84 k-points) to 14 min (110 atoms, 33 k-points, cell with vacuum) on 16 vCPUs (AMD EPYC), summing to 64 min.", "r²SCAN+rVV10 single point (22 atoms, 16 k-points, cell with vacuum): 17 s on 4 vCPUs (AMD EPYC).", "r²SCAN+rVV10 single point with band energies, 2 runs (cell with vacuum): 54 s (44 atoms, 36 k-points, bands at 17 k-points) and 12 min (176 atoms, 6 k-points, bands at 13 k-points) on 16 vCPUs (AMD EPYC).", "r²SCAN+rVV10 single point with band energies (22 atoms, 49 k-points, bands at 1 k-point): 20 s on 4 vCPUs (AMD EPYC).", "HSE06 single point with band energies (22 atoms, 49 k-points, bands at 1 k-point): 65 s on 32 vCPUs (AMD EPYC).", "HSE06 single point (22 atoms, 16 k-points, cell with vacuum): 47 s on 16 vCPUs (AMD EPYC).", "HSE06 single point, out of memory, 2 runs (110 atoms, cell with vacuum): 19 s (4 k-points) and 72 s (5 k-points) on 16 vCPUs (AMD EPYC).", "Together these used 32 vCPU-hours.", "These runs were for 5 cuts of its faces together."]}}